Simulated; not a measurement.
{"formula": "CdSbS2Cl", "space_group": "Pnma", "property": "refractive index and optical absorption", "method": {"name": "r²SCAN by independent particles, moved to HSE06's gap, without excitons, local fields, phonons or spin–orbit coupling", "program": "dft", "known_error": "In our tests on 54 crystals with direct gaps over 1.2 eV, it missed the refractive index measured below the gap by 3% on average, while Abbe numbers were about a quarter too high, and absorption near the edge was often only half the measured."}, "notes": ["If p, d or f levels of Sb form a band edge, spin–orbit coupling mixes them, which can brighten a weak or forbidden transition, though not one that parity forbids, and can shrink the spread between polarisations.", "The onsets share the error of HSE06's gap. In our tests on 150 semiconductors to which it gave 1 to 4 eV, HSE06 missed the measured gap by 0.3 eV on average, and was up to about 1 eV too narrow in ionic ones.", "The remaining notes are on the crystal's structure and ground state.", "The gap in r²SCAN is typically 20 to 30% too narrow, by our tests."], "caution": "Some of these results are doubtful; see the notes after them.", "values": {"refractive_index_at_long_wavelengths": 2.7, "electronic_permittivity": 7.28, "refractive_index_at_589_nm": 2.97, "refractive_index_at_589_nm_by_polarisation": {"along a": 2.76, "along b": 3.21, "along c": 2.91}, "birefringence_at_long_wavelengths": 0.309, "birefringence_at_589_nm": 0.445, "abbe_number": null, "onset_of_direct_absorption_at_1_per_μm_eV": 2.92, "onset_above_band_gap_eV": 0.52, "onset_of_direct_absorption_at_10_per_μm_eV": 3.08, "direct_absorption_at_589_nm_per_μm": 0, "efficiency_of_an_ideal_solar_cell_0.5_μm_thick_by_direct_absorption_percent": 6.9}, "structure": {"cell": {"a": 9.689, "b": 3.923, "c": 12.589}, "sites": [["Cd", "4c", -0.0029, 0.25, 0.2321], ["Sb", "4c", 0.316, 0.25, 0.9654], ["S", "4c", 0.0516, 0.25, 0.6104], ["S", "4c", 0.2392, 0.25, 0.3324], ["Cl", "4c", 0.431, 0.25, 0.6084]], "relaxed_in": "r²SCAN", "starting_structure": "a measured one from the Crystallography Open Database"}, "ground_state": {"method": "r²SCAN", "program": "dft", "energy_above_hull_meV_per_atom": 0, "magnetic_order": "none"}, "notes_on_the_results": {"notes": ["Every transition is moved up by 0.45 eV, which makes the least direct gap 2.48 eV, as in HSE06. The band gap in HSE06 is 2.41 eV, and without phonons nothing is absorbed between the two.", "The transition across r²SCAN's least direct gap, at Γ, is forbidden or nearly so: its Kane energy 2|p|²/m is under 0.01 eV. The first transition at that point whose mean Kane energy is 1 eV or more lies 0.48 eV higher.", "Direct absorption that is under 1 per μm, but can still matter in a thick piece, begins at the least direct gap of 2.48 eV.", "Some polarisation reaches 1 per μm at 2.61 eV, and at 3.08 eV all of them do, a spread of 0.47 eV. By axis, it is first reached at 3.01 eV along a, 3.08 eV along b and 2.61 eV along c. In between, the strongest absorption falls back to 0.75 per μm, at 2.83 eV.", "Up to 9 eV, the mean ε₂, smoothed, has a peak of 14 at 4.3 eV.", "The mean index rises by 0.2814 from 656 to 486 nm, for an Abbe number of 7.0, which doesn't count, since the crystal absorbs at or near those wavelengths.", "Sunlight (AM1.5G) offers 7.4 mA/cm² above the band gap of 2.41 eV, of which a film 500 nm thick on a mirror, with no reflection at its front, absorbs 3.6 by direct transitions. With only the radiative loss of a perfect absorber with that gap, a film's efficiency would be 6.9%.", "Spin–orbit coupling, which is left out, narrows the least direct gap by 0.06 eV, and may move the onsets by as much."]}, "run_times": {"this_property": ["HSE06 single point with band energies (20 atoms, 24 k-points, bands at 5 k-points): 38 s on 32 vCPUs (AMD EPYC).", "r²SCAN single point with independent-particle optics, 2 runs (20 atoms, 40 k-points): 31 s (1 k-point for the optics, 35 empty bands) and 12 min (88 empty bands) on 4 vCPUs (AMD EPYC).", "Together these used 72 vCPU-minutes."]}}